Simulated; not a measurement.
{"formula": "BaCeCuSe3", "space_group": "Cmcm", "property": "relaxed structure and formation energy", "method": {"name": "r²SCAN+rVV10", "program": "dft"}, "notes": ["A learned potential took the relaxation's first steps, and DFT finished it. No distortion of lower symmetry was looked for, except any that an order of spins or orbitals brings, so the crystal may be unstable against one.", "The hull is built from a list of measured and predicted phases of these elements, in the same method. Most of those were relaxed by a learned potential and then loosely by DFT, which in a few left the potential's cell as it was.", "In our tests the cohesive energies of 22 transition metals missed by 0.4 eV per atom on average, and a compound carries its elements' errors in proportion.", "A label such as Se1 counts that element's sites, in the structure's order.", "The formation energy is relative to bcc Ba, fcc Ce, fcc Cu and trigonal Se.", "r²SCAN leaves the 4f electron of trivalent Ce at the Fermi level, which can make an insulator a metal. A partly filled 4f shell has several states in r²SCAN, and a calculation can end in one that is up to 0.1 eV per atom above the lowest.", "Its gap is called direct or indirect in the zone of the magnetic cell, which is twice as large as the crystal's primitive cell and folds its bands.", "Beside the open 4f shell of trivalent Ce, Eu or Yb, the gap in r²SCAN+rVV10 usually opens at the 4f levels, and was 4 to 8 times too narrow in our tests on five oxides.", "r²SCAN+rVV10 can choose the wrong magnetic order, or give one to a crystal that really has none.", "The moment on Ce is the spin alone, without the orbital moment, which opposes the spin and is usually larger."], "caution": "Some of these results are doubtful; see the notes after them.", "structure": {"cell": {"a": 4.252, "b": 13.88, "c": 11.006}, "sites": [["Ba", "4c", 0, 0.2547, 0.25], ["Ce", "4a", 0, 0, 0], ["Cu", "4c", 0, 0.5335, 0.25], ["Se", "4c", 0, 0.932, 0.25], ["Se", "8f", 0, 0.3615, 0.5706]], "relaxed_in": "r²SCAN+rVV10", "before_relaxation": {"source": "a calculated one from the Open Quantum Materials Database", "space_group": "Cmcm", "cell": {"a": 4.288, "b": 14.113, "c": 11.145}, "sites": [["Ba", "4c", 0, 0.2536, 0.25], ["Ce", "4a", 0, 0, 0], ["Cu", "4c", 0, 0.5325, 0.25], ["Se", "4c", 0, 0.9292, 0.25], ["Se", "8f", 0, 0.3616, 0.572]]}}, "values": {"formation_energy_eV_per_atom": -1.835, "energy_above_hull_meV_per_atom": 0, "cohesive_energy_eV_per_atom": 4.97, "band_gap_eV": 0.45, "gap_is_direct": false, "least_direct_gap_eV": 0.46, "density_g_per_cm3": 5.91, "volume_Å3_per_atom": 27.07, "magnetic_order": "antiferromagnetic", "kind_of_order_is_decided_in_this_method": false, "net_moment_μB_per_formula_unit": 0.0, "dimensions_of_bonding": 3, "is_polar": false, "nearest_neighbours_Å": {"Cu–Se": 2.45, "Ce–Se": 2.91, "Ba–Se": 3.25}, "neighbours": {"Ba": "8 Se (2 at 3.25, 4 at 3.32 and 2 at 3.83 Å) and 2 Cu at 3.73 Å [1 more Se at 4.48 Å]", "Ce": "6 Se (2 at 2.91 and 4 at 2.97 Å) [CeSe₆ octahedron]", "Cu": "4 Se (2 at 2.45 and 2 at 2.55 Å) [CuSe₄ tetrahedron]", "Se1": "2 Cu at 2.55 Å (113° apart), 2 Ce at 2.91 Å and 2 Ba at 3.25 Å", "Se2": "1 Cu at 2.45 Å, 2 Ce at 2.97 Å and 3 Ba (2 at 3.32 and 1 at 3.83 Å)"}, "shortest_distances_of_other_pairs_Å": {"Ce–Cu": 3.51}, "lowest_mixture_of_other_formulas": [{"formula": "Ba2CeCu2Se5", "space_group": "C2/m", "share_of_atoms": 0.556, "formation_energy_eV_per_atom": -1.649, "structure_is_by_analogy": true}, {"formula": "BaCe2Se4", "space_group": "Pnma", "share_of_atoms": 0.389, "formation_energy_eV_per_atom": -2.292, "structure_is_by_analogy": true}, {"formula": "Cu", "share_of_atoms": 0.056}], "energy_above_that_mixture_meV_per_atom": -27}, "notes_on_the_results": {"notes": ["Through its 8 Se, Ba shares faces with 2 Ba, edges with 4 Ba, 6 Ce and 3 Cu, and corners with 4 Ce and 4 Cu. Through its 6 Se, Ce shares edges with 6 Ba, 2 Ce and 4 Cu, and corners with 4 Ba and 2 Ce (Ce–Se–Ce 142°). Through its 4 Se, Cu shares edges with 3 Ba and 4 Ce, and corners with 4 Ba and 2 Cu (Cu–Se–Cu 113°).", "Another structure of this formula, one built by analogy with a form of BaLaCuSe₃, in space group Pnma, is level with the crystal, and has nearly the same volume.", "The relaxed crystal is itself among the listed phases, one built by analogy with a form of BaGdCuSe₃.", "The magnetic order is undecided, since the states that were compared may fill their orbitals differently.", "An earlier run with moments ended about 16 meV per atom below the ground state that is given, in a state of the electrons that the final runs didn't find again. So the crystal's energy is probably too high by about that, and the differences between its magnetic orders are in doubt."], "on_the_method": {"known_error": "On compounds with a large volume per atom in our tests, it missed measured formation enthalpies by 0.06 eV per atom and volumes by 1.7% on average. Its competing phases and elements may have used any of our builds. Put on one zero, their energies agreed within 0.13 meV per atom in nine of ten, but about one magnetic run in fifty ended in another state."}}, "run_times": {"relaxation_and_ground_state": ["The learned potential PET-MAD, first guess at the structure, which DFT may not use (12 atoms): 12 s on 4 vCPUs (Intel Xeon).", "r²SCAN+rVV10 single point, 3 runs (12 atoms, 48 k-points, spin-polarised): from 74 s (light settings) to 1.9 min on 4 vCPUs (Intel Xeon), summing to 4.6 min.", "r²SCAN+rVV10 single point, 14 runs (spin-polarised): from 10 s (12 atoms, 48 k-points, light settings) to 10 min (24 atoms, 60 k-points) on 16 vCPUs, summing to 32 min.", "r²SCAN+rVV10 relaxation (12 atoms, 81 k-points, spin-polarised, 6 steps): 2.5 min on 16 vCPUs (AMD EPYC).", "r²SCAN+rVV10 relaxation (24 atoms, 36 k-points, spin-polarised, 4 steps): 11 min on 32 vCPUs (Intel Xeon).", "r²SCAN+rVV10 single point (12 atoms, 48 k-points, light settings): 14 s on 4 vCPUs (Intel Xeon).", "r²SCAN+rVV10 relaxation, with its SCF unconverged (24 atoms, 36 k-points, spin-polarised): 2.1 min on 16 vCPUs (AMD EPYC).", "r²SCAN+rVV10 single point with band energies, 3 runs (24 atoms, 60 k-points, spin-polarised): from 2.8 min (bands at 20 k-points) to 4.0 min (bands at 99 k-points) on 16 vCPUs, summing to 9.9 min.", "Together these used 18 vCPU-hours."]}}